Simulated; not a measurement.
{"formula": "Y3RuSe", "space_group": "P2_1/m", "property": "electric field gradients and quadrupole couplings", "method": {"name": "r²SCAN+rVV10", "program": "dft", "known_error": "These runs use the DFT code's usual PAW data, as the ground state did."}, "notes": ["The gradients are for atoms at rest. Vzz is the tensor's principal value of largest size. A coupling is the size of eQVzz/h, for the isotope's tabulated quadrupole moment Q (Stone, IAEA, INDC(NDS)-0833, 2021). A site's number counts its element's sites in the structure's order.", "The gradients are those of the magnetic state, whose order, uneven filling of the orbitals or slight distortion can give a site a gradient or an asymmetry that the structure's symmetry forbids. Where it makes a site's atoms differ, the largest is given. An NQR line leaves out the hyperfine field of that order, which would split it."], "caution": "Some of these results are doubtful; see the notes after them.", "structure": {"cell": {"a": 8.272, "b": 3.712, "c": 8.68, "beta": 103.09}, "sites": [["Y", "2e", -0.0022, 0.25, 0.1791], ["Y", "2e", 0.6176, 0.25, 0.8975], ["Y", "2e", 0.6972, 0.25, 0.3994], ["Ru", "2e", 0.2624, 0.25, 0.8429], ["Se", "2e", 0.3371, 0.25, 0.3514]], "relaxed_in": "r²SCAN+rVV10", "starting_structure": "a calculated one from the Alexandria database"}, "values": {"sites": {"Y1": {"Vzz_1e21_V_per_m2": -7.95, "asymmetry": 0.09}, "Y2": {"Vzz_1e21_V_per_m2": -2.66, "asymmetry": 0.3}, "Y3": {"Vzz_1e21_V_per_m2": 8.35, "asymmetry": 0.44}, "Ru": {"Vzz_1e21_V_per_m2": -6.66, "asymmetry": 0.25, "Vzz_axis": "at 79° to its shortest bond (to Y)", "isotope": "101Ru", "quadrupole_coupling_size_MHz": 74.1, "highest_NQR_line_MHz": 22.0}, "Se": {"Vzz_1e21_V_per_m2": 3.57, "asymmetry": 0.47}}}, "ground_state": {"method": "r²SCAN+rVV10", "program": "dft", "energy_above_hull_meV_per_atom": 107, "magnetic_order": "antiferromagnetic"}, "notes_on_the_results": {"notes": ["At Y1, Y2, Y3 and Se, a coarser mesh of k-points may change the gradient by up to a quarter, or by 0.04 × 10²¹ V/m² where it is small.", "The remaining notes are on the crystal's structure and ground state.", "Only some starts reach its moments, and DFT often gives such a metal moments that the real one lacks, so this one's may not be real."]}, "run_times": {"this_property": ["r²SCAN+rVV10 single point with electric field gradients (10 atoms, 1,540 k-points, spin-polarised): 15 min on 16 vCPUs (Intel Xeon).", "r²SCAN+rVV10 single point with electric field gradients on a coarser k-mesh as a check (10 atoms, 720 k-points, spin-polarised): 7.6 min on 16 vCPUs (Intel Xeon).", "Together these used 6.1 vCPU-hours."]}}